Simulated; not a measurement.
{"formula": "Si3N4", "space_group": "P31c", "property": "a dopant's or impurity's charge states, levels and formation energy", "of": {"defect": "Na on Si's site", "site": ["Si", "6c", 0.082, 0.5124, 0]}, "series": ["Guests on Si's site in Si3N4 (P31c)", "Na on Si's site in different crystals"], "results": {"r²SCAN": {"method": {"name": "r²SCAN supercell at one k-point, searched from several starting structures in PBEsol, corrected for its size, and set against HSE06's band edges, with the energies of the states that are stable or nearly so from a larger supercell of 168 atoms", "program": "VASP 6.6.1 for the supercells and the alignment of the band edges, and our DFT code for the host's permittivities, gap in HSE06 and competing phases, with our own scripts for the search, the relaxations and the size correction", "known_error": "As it's run here, against 16 measured levels of s and p elements on a site (12 in Si or Ge), this method was 0.09 eV off on average, or 7% of the gap (34% at worst), where guessing mid-gap is 31% off. That passed our mark. It gave no value for 2 more. The tests of the method as it's run here weren't blind: the calculation, and our rules for which values count, were refined after results on those cases had been seen, though nothing was fitted to them. Formation energies were checked only for 8 interstitial 3d metals in Si, and were 0.43 eV (16%) from measured ones on average, and mostly too low.", "formation_energies": "They are VASP's, all lowered by 0.01 eV, which is our DFT code's difference from it on single points at a charge of −1, each with its own elements. That is because VASP's PAW files here are lighter."}, "values": {"host_band_gap_in_HSE06_eV": 6.13, "stable_charges": null, "transition_levels": [{"charges": "+3/+1", "above_valence_band_eV": null, "below_conduction_band_eV": null}, {"charges": "+1/0", "above_valence_band_eV": null, "below_conduction_band_eV": null}, {"charges": "0/-1", "above_valence_band_eV": 1.36, "below_conduction_band_eV": 4.77}, {"charges": "-1/-2", "above_valence_band_eV": 3.11, "below_conduction_band_eV": 3.02}, {"charges": "-2/-3", "above_valence_band_eV": 3.38, "below_conduction_band_eV": 2.75}], "formation_energy_with_fermi_level_at_valence_band_top_eV": {"+3": 5.3, "+2": 6.7, "+1": null, "0": 7.07, "-1": 8.43, "-2": 11.54, "-3": 14.92}, "formation_energy_with_fermi_level_in_mid_gap_eV": 5.36, "growth_for_these_energies": {"favours_the_defect": "most", "chemical_potentials_from_elements_at_0_K_eV": {"Na": -0.99, "Si": -1.6}, "in_equilibrium_with": ["N₂ gas at 1000 K and 1 bar", "solid NaSi₂N₃ from the Materials Project"]}, "unpaired_electrons": {"+3": 0, "+1": 0, "0": 1, "-1": 0, "-2": 1, "-3": 0}, "capture_of_a_carrier": {"charge_before": -2, "captures": "hole", "zero_phonon_line_eV": 3.11, "relaxation_energy_eV": 2.0, "mean_phonon_energy_meV": 25, "huang_rhys_factor": 79.9, "classical_barrier_to_nonradiative_capture_eV": 0.15, "emission_peak_if_radiative_eV": 1.11, "emission_width_at_300_K_eV": 0.79}}, "bader_charges": {"method": "Bader's partition of r²SCAN's density in our DFT code, on VASP's structures and spins, in units of e. They are usually much smaller than formal charges.", "by_the_cell's_charge": {"+3": {"guest": 0.86, "atom_that_it_replaces": 3.21, "nearest_neighbours": [{"element": "N", "count": 8, "mean_charge": -1.91, "in_the_perfect_crystal": -2.41}]}, "0": {"guest": 0.86, "atom_that_it_replaces": 3.21, "nearest_neighbours": [{"element": "N", "count": 6, "mean_charge": -2.3, "in_the_perfect_crystal": -2.41}]}, "−1": {"guest": 0.86, "atom_that_it_replaces": 3.21, "nearest_neighbours": [{"element": "N", "count": 5, "mean_charge": -2.39, "in_the_perfect_crystal": -2.41}]}, "−2": {"guest": 0.85, "atom_that_it_replaces": 3.21, "nearest_neighbours": [{"element": "N", "count": 5, "mean_charge": -2.37, "in_the_perfect_crystal": -2.41}]}, "−3": {"guest": 0.82, "atom_that_it_replaces": 3.21, "nearest_neighbours": [{"element": "N", "count": 4, "mean_charge": -2.37, "in_the_perfect_crystal": -2.41}]}}}, "second_code": {"method": "Our DFT code repeated the stable states in r²SCAN as single points on VASP's structures and spins, with its own PAW files and its own energies of the elements. It then searched each for a lower electronic state, with the spin free and the atoms held. The structures, the band edges, any change in a larger supercell and any hydrogen-like estimate are taken from the first calculation, so those aren't checked.", "levels_above_valence_band": {"(0/−1)": {"VASP_eV": 1.36, "dft_eV": 1.34, "difference_as_percent_of_the_gap": -0.4}, "(−1/−2)": {"VASP_eV": 3.11, "dft_eV": 3.12, "difference_as_percent_of_the_gap": 0.2}, "(−2/−3)": {"VASP_eV": 3.38, "dft_eV": 3.32, "difference_as_percent_of_the_gap": -1.0}}, "formation_energy_from_the_elements_in_mid_gap": {"VASP_eV": 5.98, "dft_eV": 5.97, "difference_as_percent": -0.1}, "search_by_charge": {"+3": "It found no state more than 0.05 eV lower.", "0": "It found no state more than 0.05 eV lower.", "−1": "It found no state more than 0.05 eV lower.", "−2": "It found no state more than 0.05 eV lower.", "−3": "It found no state more than 0.05 eV lower."}}, "g0w0": {"method": "Our DFT code ran G₀W₀ from r²SCAN, without spin–orbit coupling, on the host's own cell, with a k-mesh of 3×2×2, and on the defect's closed shells, with the supercell's 84 sites and one k-point. A closed shell's quasiparticle gives the level with the atoms held, and our own code corrects that for the cell's size, taking its charge as a point. VASP's energy of the relaxation that follows is added where an electron leaves, and subtracted where one arrives. A level that takes several electrons at once is the mean of its steps. These levels weren't converged in the cell's size or checked against measurements, and a d or f level can depend strongly on the functional from which G₀W₀ starts.", "host's_gap_eV": 6.94, "levels": {"(0/−1)": {"r²SCAN's_level_as_percent_of_HSE06's_gap": 22, "G₀W₀'s_level_above_its_valence_band_eV": 1.27, "as_percent_of_its_gap": 18, "steps": [{"from_charge": -1, "to_charge": 0, "G₀W₀'s_level_with_the_atoms_held_eV": 0.83, "r²SCAN's_relaxation_energy_eV": 0.43, "change_in_a_larger_supercell_eV": 0.01}]}, "(−1/−2)": {"r²SCAN's_level_as_percent_of_HSE06's_gap": 51, "G₀W₀'s_level_above_its_valence_band_eV": 3.8, "as_percent_of_its_gap": 55, "steps": [{"from_charge": -1, "to_charge": -2, "G₀W₀'s_level_with_the_atoms_held_eV": 7.1, "r²SCAN's_relaxation_energy_eV": 3.24, "change_in_a_larger_supercell_eV": -0.06}]}, "(−2/−3)": {"r²SCAN's_level_as_percent_of_HSE06's_gap": 55, "G₀W₀'s_level_above_its_valence_band_eV": 3.44, "as_percent_of_its_gap": 50, "steps": [{"from_charge": -3, "to_charge": -2, "G₀W₀'s_level_with_the_atoms_held_eV": 2.17, "r²SCAN's_relaxation_energy_eV": 1.34, "change_in_a_larger_supercell_eV": -0.08}]}}}}, "HSE06": {"method": {"name": "HSE06 supercell at one k-point, with the atoms relaxed from where r²SCAN left them after a search in PBEsol, and from its own state with a further hole, and corrected for its size, with r²SCAN's changes of energy in a larger supercell of 168 atoms", "program": "Our DFT code, after the semilocal runs in VASP 6.6.1, with our own scripts for the search, the relaxations and the size correction", "known_error": "As it's run here, against 18 measured levels of s and p elements on a site (13 in Si or Ge), this method was 0.08 eV off on average, or 9% of the gap (36% at worst), and mostly too high, where guessing mid-gap is 32% off. That passed our mark. The tests of the method as it's run here weren't blind: the calculation, and our rules for which values count, were refined after results on those cases had been seen, though nothing was fitted to them."}, "values": {"host_band_gap_eV": 6.13, "stable_charges": null, "transition_levels": [{"charges": "+3/+1", "above_valence_band_eV": null, "below_conduction_band_eV": null}, {"charges": "+1/0", "above_valence_band_eV": null, "below_conduction_band_eV": null}, {"charges": "0/-1", "above_valence_band_eV": 1.16, "below_conduction_band_eV": 4.97}, {"charges": "-1/-3", "above_valence_band_eV": 3.24, "below_conduction_band_eV": 2.89}]}}, "DD-RSH-CAM": {"method": {"name": "DD-RSH-CAM supercell at one k-point, with the atoms relaxed from where r²SCAN left them after a search in PBEsol, and from its own state with a further hole, and corrected for its size, with r²SCAN's changes of energy in a larger supercell of 168 atoms", "program": "Our DFT code, after the semilocal runs in VASP 6.6.1, with our own scripts for the search, the relaxations and the size correction", "known_error": "As it's run here, against 16 measured levels of s and p elements on a site (13 in Si or Ge), this method was 0.10 eV off on average, or 10% of the gap (42% at worst), and mostly too high, where guessing mid-gap is 31% off. That passed our mark. It gave no value for 2 more. The tests of the method as it's run here weren't blind: the calculation, and our rules for which values count, were refined after results on those cases had been seen, though nothing was fitted to them."}, "values": {"host_band_gap_eV": 7.26, "stable_charges": null, "transition_levels": [{"charges": "+3/+1", "above_valence_band_eV": null, "below_conduction_band_eV": null}, {"charges": "+1/0", "above_valence_band_eV": null, "below_conduction_band_eV": null}, {"charges": "0/-1", "above_valence_band_eV": 1.93, "below_conduction_band_eV": 5.33}, {"charges": "-1/-3", "above_valence_band_eV": 3.91, "below_conduction_band_eV": 3.35}]}}}, "formation_energy_from_the_elements_in_mid_gap": {"about": "The guest comes from its element at 0 K, and any atom that it replaces returns to its own, so no compound limits their chemical potentials. The Fermi level is in the middle of HSE06's gap, and each method has its own lowest charge there. The elements have r²SCAN's structures and magnetic orders in each method, but for weak moments and moves worth under 0.05 eV, and any change that r²SCAN found in a larger supercell is added in each, unless the notes on HSE06 say otherwise. Unless it's noted otherwise, the r²SCAN and rev-vdW-DF2 values are VASP's, shifted by our DFT code's difference from it on single points in r²SCAN. The HSE06 value comes from the same code and supercells as its levels, with no dispersion forces. The rev-vdW-DF2 value comes from single points in VASP on r²SCAN's structures and spins, at each charge within 0.5 eV of the lowest in r²SCAN. HSE06's and rev-vdW-DF2's formation energies haven't been checked against measurements.", "r²SCAN": {"program": "VASP, shifted towards our DFT code", "charge": -1, "energy_eV": 5.97}, "HSE06": {"no_value": "It isn't settled in this method."}, "rev-vdW-DF2": {"program": "VASP, shifted towards our DFT code", "charge": -1, "energy_eV": 5.76}, "agreement": {"on_the_sign": "they agree", "spread_eV": 0.21, "spread_as_percent_of_the_mean_size": 4}}, "explaining_quantities": {"about": "These are for the first supercell, and the charges that came out stable, except those whose energy is only an estimate. Each functional relaxes from the last one's structure, and stops once it's predicted to gain under 8 meV more (16 in r²SCAN, after its first step), so distances may be a few hundredths of an Å off its own minimum, or still the last one's. One k-point can split bonds that should be equal, by as much as 6% for a soft centre in a narrow gap, and so a splitting of that size doesn't show a real distortion. A guest's move off its site may be false too. Orbitals are Kohn–Sham ones at the supercell's one k-point, which misses the band edges, and count from that functional's own valence-band top with no correction for the cell's charge, so they aren't transition levels. The nearest atoms needn't all be bonded.", "host_band_edges_on_r²SCAN's_structure_with_the_mean_potentials_aligned": {"r²SCAN": {"valence_band_top_eV": 0.0, "conduction_band_bottom_eV": 5.33}, "HSE06": {"valence_band_top_eV": -0.71, "conduction_band_bottom_eV": 5.42}}, "host_static_permittivity_in_r²SCAN_principal_values": [7.6, 7.8, 7.8], "r²SCAN": {"moments_and_shares": "within VASP's atomic spheres", "nearest_atoms_of_the_replaced_atom_Å": {"N": [1.73, 1.74, 1.74, 1.75]}, "by_charge": {"+3": {"is_settled": false, "nearest_atoms_Å": {"N": [2.33, 2.4, 2.55, 2.59, 2.65, 2.67, 2.71, 2.91], "Si": [2.86, 2.88]}, "guest_off_its_site_Å": 2.78, "largest_move_of_a_host_atom_Å": 1.81, "the_cell's_moment_μB": 0, "highest_filled_orbital": {"eV": 0.32, "percent_on_the_guest": 0}, "lowest_empty_orbital": {"eV": 3.33, "percent_on_the_guest": 0}}, "0": {"is_settled": false, "nearest_atoms_Å": {"N": [2.26, 2.36, 2.5, 2.53, 2.65, 2.72], "Si": [2.82]}, "guest_off_its_site_Å": 2.09, "largest_move_of_a_host_atom_Å": 0.95, "the_cell's_moment_μB": 1, "moment_on_the_guest_μB": 0.0, "highest_filled_orbital": {"eV": 0.14, "percent_on_the_guest": 0}, "lowest_empty_orbital": {"eV": 0.53, "percent_on_the_guest": 0}}, "-1": {"is_settled": false, "nearest_atoms_Å": {"N": [2.26, 2.36, 2.4, 2.46, 2.65, 2.79], "Si": [2.76]}, "guest_off_its_site_Å": 1.96, "largest_move_of_a_host_atom_Å": 0.94, "the_cell's_moment_μB": 0, "highest_filled_orbital": {"eV": 0.44, "percent_on_the_guest": 0}, "lowest_empty_orbital": {"eV": 4.89, "percent_on_the_guest": 0}}, "-2": {"is_settled": false, "nearest_atoms_Å": {"N": [2.24, 2.33, 2.42, 2.45, 2.65], "Si": [2.74]}, "guest_off_its_site_Å": 1.89, "largest_move_of_a_host_atom_Å": 0.42, "the_cell's_moment_μB": 1, "moment_on_the_guest_μB": 0.0, "highest_filled_orbital": {"eV": 0.54, "percent_on_the_guest": 0}, "lowest_empty_orbital": {"eV": 2.41, "percent_on_the_guest": 0}}, "-3": {"is_settled": false, "nearest_atoms_Å": {"N": [2.05, 2.1, 2.1, 2.11]}, "guest_off_its_site_Å": 0.13, "largest_move_of_a_host_atom_Å": 0.45, "the_cell's_moment_μB": 0, "highest_filled_orbital": {"eV": 0.91, "percent_on_the_guest": 2}, "lowest_empty_orbital": {"eV": 5.74, "percent_on_the_guest": 0}}}}, "HSE06": {"moments_and_shares": "Hirshfeld's and Voronoi's, in our DFT code", "nearest_atoms_of_the_replaced_atom_Å": {"N": [1.73, 1.74, 1.74, 1.75]}, "by_charge": {"+3": {"is_settled": false, "nearest_atoms_Å": {"N": [2.33, 2.4, 2.55, 2.56, 2.59, 2.66, 2.67, 2.71, 2.91], "Si": [2.87, 2.89]}, "guest_off_its_site_Å": 2.79, "largest_move_of_a_host_atom_Å": 1.81, "the_cell's_moment_μB": 0, "highest_filled_orbital": {"eV": 0.32, "percent_on_the_guest": 1}, "lowest_empty_orbital": {"eV": 4.42, "percent_on_the_guest": 0}}, "+1": {"is_settled": false, "nearest_atoms_Å": {"N": [2.3, 2.36, 2.53, 2.62, 2.63, 2.67]}, "guest_off_its_site_Å": 2.26, "largest_move_of_a_host_atom_Å": 0.96, "the_cell's_moment_μB": 2, "moment_on_the_guest_μB": 0.01, "highest_filled_orbital": {"eV": -0.08, "percent_on_the_guest": 0}, "lowest_empty_orbital": {"eV": 1.65, "percent_on_the_guest": 0}}, "0": {"is_settled": false, "nearest_atoms_Å": {"N": [2.28, 2.35, 2.43, 2.58, 2.66, 2.71], "Si": [2.8]}, "guest_off_its_site_Å": 2.14, "largest_move_of_a_host_atom_Å": 0.97, "the_cell's_moment_μB": 1, "moment_on_the_guest_μB": 0.01, "highest_filled_orbital": {"eV": 0.17, "percent_on_the_guest": 0}, "lowest_empty_orbital": {"eV": 1.8, "percent_on_the_guest": 1}}, "-1": {"is_settled": false, "nearest_atoms_Å": {"N": [2.25, 2.35, 2.4, 2.48, 2.64, 2.81], "Si": [2.77]}, "guest_off_its_site_Å": 1.96, "largest_move_of_a_host_atom_Å": 0.94, "the_cell's_moment_μB": 0, "highest_filled_orbital": {"eV": 0.38, "percent_on_the_guest": 1}, "lowest_empty_orbital": {"eV": 5.9, "percent_on_the_guest": 0}}, "-3": {"is_settled": false, "nearest_atoms_Å": {"N": [2.04, 2.09, 2.1, 2.1]}, "guest_off_its_site_Å": 0.14, "largest_move_of_a_host_atom_Å": 0.45, "the_cell's_moment_μB": 0, "highest_filled_orbital": {"eV": 0.82, "percent_on_the_guest": 3}, "lowest_empty_orbital": {"eV": 6.54, "percent_on_the_guest": 0}}}}, "DD-RSH-CAM": {"moments_and_shares": "Hirshfeld's and Voronoi's, in our DFT code", "nearest_atoms_of_the_replaced_atom_Å": {"N": [1.73, 1.74, 1.74, 1.75]}, "by_charge": {"+3": {"is_settled": false, "nearest_atoms_Å": {"N": [2.32, 2.38, 2.54, 2.56, 2.58, 2.67, 2.68, 2.68, 2.89], "Si": [2.87, 2.88]}, "guest_off_its_site_Å": 2.79, "largest_move_of_a_host_atom_Å": 1.84, "the_cell's_moment_μB": 0, "highest_filled_orbital": {"eV": 0.42, "percent_on_the_guest": 1}, "lowest_empty_orbital": {"eV": 5.63, "percent_on_the_guest": 0}}, "+1": {"is_settled": false, "nearest_atoms_Å": {"N": [2.29, 2.37, 2.49, 2.61, 2.66, 2.68]}, "guest_off_its_site_Å": 2.2, "largest_move_of_a_host_atom_Å": 0.97, "the_cell's_moment_μB": 2, "moment_on_the_guest_μB": 0.01, "highest_filled_orbital": {"eV": -0.09, "percent_on_the_guest": 0}, "lowest_empty_orbital": {"eV": 3.11, "percent_on_the_guest": 0}}, "0": {"is_settled": false, "nearest_atoms_Å": {"N": [2.27, 2.36, 2.39, 2.56, 2.67, 2.75], "Si": [2.77]}, "guest_off_its_site_Å": 2.08, "largest_move_of_a_host_atom_Å": 0.97, "the_cell's_moment_μB": 1, "moment_on_the_guest_μB": 0.01, "highest_filled_orbital": {"eV": 0.22, "percent_on_the_guest": 1}, "lowest_empty_orbital": {"eV": 3.22, "percent_on_the_guest": 1}}, "-1": {"is_settled": false, "nearest_atoms_Å": {"N": [2.23, 2.33, 2.42, 2.49, 2.64], "Si": [2.75]}, "guest_off_its_site_Å": 1.92, "largest_move_of_a_host_atom_Å": 0.96, "the_cell's_moment_μB": 0, "highest_filled_orbital": {"eV": 0.38, "percent_on_the_guest": 1}, "lowest_empty_orbital": {"eV": 7.08, "percent_on_the_guest": 0}}, "-3": {"is_settled": false, "nearest_atoms_Å": {"N": [2.04, 2.1, 2.1, 2.1]}, "guest_off_its_site_Å": 0.14, "largest_move_of_a_host_atom_Å": 0.45, "the_cell's_moment_μB": 0, "highest_filled_orbital": {"eV": 0.85, "percent_on_the_guest": 3}, "lowest_empty_orbital": {"eV": 7.67, "percent_on_the_guest": 0}}}}}, "structure": {"host": {"relaxed_in": "r²SCAN", "relaxed_by": "our DFT code", "cell": {"a": 7.753, "c": 5.62}, "sites": [["Si", "6c", 0.082, 0.5124, 0], ["Si", "6c", 0.0863, 0.8328, 0.2922], ["N", "2a", 0, 0, 0.2929], ["N", "2b", "1/3", "2/3", 0.9444], ["N", "6c", 0.0034, 0.6852, 0.0387], ["N", "6c", 0.0456, 0.3902, 0.2727]], "starting_structure": "a calculated one from the Materials Project"}, "defect_in_r²SCAN": {"supercell_vectors_Å": [[3.876, -6.714, 5.62], [-7.753, 0.0, 5.62], [-3.876, -6.714, -5.62]], "the_16_nearest_atoms_from_the_guest_by_charge_Å": {"+3, not settled": [["N", -0.03, -0.02, 2.33], ["N", 2.03, 0.12, -1.27], ["N", 1.32, 2.18, 0.06], ["N", -1.14, 1.8, -1.41], ["N", -1.03, -1.93, -1.39], ["N", 1.37, -2.27, 0.08], ["N", -2.66, -0.1, 0.05], ["N", 2.45, 1.15, -0.11], ["Si", -2.36, 1.61, -0.17], ["Si", -0.25, -2.86, -0.14], ["N", 2.61, 0.43, 1.2], ["N", -1.69, 2.14, 1.36], ["Si", 2.24, -1.64, -1.26], ["Si", 0.35, 2.72, -1.33], ["N", -1.05, -2.56, 1.38], ["Si", 1.55, 0.64, 2.62]], "0, not settled": [["N", 1.5, -0.35, -1.65], ["N", -0.65, -0.3, 2.25], ["N", 2.04, 0.05, 1.44], ["N", 0.81, 2.4, -0.11], ["N", 0.76, -2.54, -0.02], ["N", -1.71, 1.52, -1.46], ["Si", 0.93, 0.37, 2.63], ["Si", -0.28, 2.56, -1.44], ["Si", 1.6, -2.0, -1.45], ["N", -1.65, -2.19, -1.5], ["Si", -0.88, -3.09, -0.23], ["Si", 0.95, 0.37, -3.06], ["N", -2.3, 1.87, 1.29], ["Si", -2.95, 1.3, -0.24], ["N", -3.3, -0.39, -0.01], ["Si", -2.0, 0.74, 2.59]], "-1, not settled": [["N", 1.46, -0.36, -1.69], ["N", 1.88, 0.0, 1.42], ["N", -0.78, -0.34, 2.24], ["N", 0.66, 2.36, -0.13], ["N", 0.63, -2.58, -0.05], ["Si", 0.83, 0.32, 2.62], ["N", -1.85, 1.48, -1.48], ["Si", 1.46, -1.99, -1.49], ["Si", -0.42, 2.51, -1.46], ["Si", 0.82, 0.3, -3.06], ["N", -1.8, -2.23, -1.52], ["Si", -1.01, -3.13, -0.25], ["N", -2.44, 1.82, 1.27], ["Si", -3.08, 1.26, -0.25], ["Si", -2.12, 0.69, 2.57], ["Si", 0.47, 3.06, 1.46]], "-2, not settled": [["N", 1.42, -0.38, -1.69], ["N", 1.83, -0.05, 1.44], ["N", -0.84, -0.34, 2.24], ["N", 0.62, 2.36, -0.13], ["N", 0.56, -2.59, -0.05], ["Si", 0.77, 0.32, 2.61], ["N", -1.91, 1.48, -1.47], ["Si", 1.41, -2.01, -1.5], ["Si", -0.44, 2.51, -1.43], ["Si", 0.77, 0.3, -3.04], ["N", -1.88, -2.25, -1.51], ["Si", -1.08, -3.14, -0.25], ["N", -2.52, 1.82, 1.29], ["Si", 0.46, 3.04, 1.4], ["Si", -3.14, 1.25, -0.25], ["N", 0.33, 2.01, 2.78]], "-3, not settled": [["N", -0.26, -1.27, -1.59], ["N", 0.18, -0.92, 1.87], ["N", -1.53, 1.4, 0.31], ["N", 1.55, 1.34, -0.48], ["N", 2.51, -1.18, 0.27], ["Si", 1.62, -1.64, 1.72], ["Si", 2.88, 0.52, 0.0], ["Si", -0.97, -0.48, -2.82], ["Si", -2.25, 1.7, -1.11], ["Si", 1.14, 2.84, 0.03], ["Si", -1.26, 2.27, 1.65], ["Si", -0.97, -0.43, 2.89], ["Si", -0.32, -2.84, -1.22], ["N", -1.37, 1.22, -2.56], ["N", 0.27, 3.09, 1.55], ["N", -1.12, -3.37, 0.24]]}}}, "notes": {"on all the methods": ["Charges from +3 to −3 were calculated, in a supercell of 84 atoms whose images lie 9.6 Å apart. There, at one mean-value k-point, away from Γ, VASP relaxed 176 defect structures with PBEsol, and then, with r²SCAN, the best at each charge that the defect held. A relaxation stops, often at its first step in the second functional, once it is predicted to gain under 4 meV more in the first or 8 meV in the second (16 after its first step), and that gain is counted. One that runs out of steps may have up to 50 meV left. The size correction (after Kumagai and Oba) uses a static permittivity of 7.6 to 7.8 by axis. Of the structures in PBEsol, 52 began from random distortions on the reported site, at charges of +3, 0, −1, −2 and −3, and one of these came to no usable end. Where PBEsol left other forms near the best there, the lowest few were relaxed in r²SCAN too. Last, eight in PBEsol began from the best structure of a nearby charge. That stage found no clearly lower state that is counted. Since the first supercell's size can decide between close structures, one more of them, at a charge of −3, was relaxed in r²SCAN in a larger one too. No clearly lower state came of that. Each of two sites of Si had its own search through the charges. The numbers here are for the site Si1, on which the defect costs least in r²SCAN, to within 0.05 eV, at a charge of 0.", "The levels on the other site are only for information, and are from r²SCAN's energies in the first supercell, counted from HSE06's valence-band top.", "This Na has no valence electron left to give once the defect's charge is −3, so at −1 and +3 the further holes are on the host's atoms.", "Only the nearest neighbours are listed, so longer bonds may be left out.", "An element's sites are numbered in the order in which the structure lists them.", "Every value leaves out spin–orbit coupling, which in r²SCAN hardly changes the host's gap.", "The host was relaxed with its symmetry kept. On a coarser k-mesh that both codes took, VASP's gap with the supercell's PAW files differs from our DFT code's in HSE06 by +0.006 eV (+0.1%), and in DD-RSH-CAM by +0.043 eV (+0.6%). The conduction-band bottom is set by our DFT code's gap, so depths below it from VASP's cells would change by as much against VASP's own.", "DD-RSH-CAM's share of exact exchange comes from the electronic permittivity in r²SCAN, and wasn't made self-consistent. Fitted to the screening in the random-phase approximation on r²SCAN's bands, its inverse range is 1.46 Å⁻¹.", "The search can still miss a lower structure. In 91 settled defects of a random sample, twelve further random starting structures at each charge that they held lowered the least energy at some Fermi level by over 0.1 eV in 11, in r²SCAN's first supercell. The median of those falls was 0.4 eV (17% of the gap), and the largest 1.9 eV. Counting unstable charges too, 27 of 424 states fell by over 0.1 eV. This record's values include no such further random structures.", "To scale any error here, 0.1 eV is 1.6% of this crystal's gap in HSE06. The tests and other runs of ours that the methods' notes cite mostly used earlier builds of the programs."], "on r²SCAN": ["Aligned by the mean electrostatic potential, HSE06's valence-band top lies 0.71 eV below r²SCAN's, and its conduction-band bottom 0.09 eV above r²SCAN's, whose gap is 5.33 eV with the supercell's settings. Unless it is said below, a deep level stays put while those edges move, so its depth changes by that edge's shift.", "With r²SCAN, VASP also relaxed the states that are stable or nearly so in a larger supercell, of 168 atoms whose images lie 13.4 Å apart, and corrected them likewise. That changed their energies by +0.03 eV at +3, +0.03 eV at +2, +0.08 eV at +1, +0.01 eV at 0, +0.02 eV at −1, −0.04 eV at −2 and −0.12 eV at −3. The results include those changes, while the structures and the relaxation that follows a capture are the first cell's. Any other charge takes the change of the nearest one that was repeated. Counting from the valence-band top, the first cell alone gave (+3/0) at 0.60 eV; (0/−1) at 1.35 eV; (−1/−2) at 3.17 eV; (−2/−3) at 3.46 eV. Not all of that is settled.", "At a charge of −3, it has 4 N at 2.05 to 2.11 Å, where Si had 4 N at 1.74 Å. At a charge of −2, with one unpaired electron and 72% of the atoms' spin on one N, it has 5 N at 2.24 to 2.65 Å, where Si had 4 N at 1.74 Å (of which 1 N is now 3.86 Å away), and lies 1.9 Å off the site. At a charge of −1, it has 5 N at 2.26 to 2.65 Å, where Si had 4 N at 1.74 Å (of which 1 N is now 4.56 Å away), and lies 2.0 Å off the site, and one N atom has moved 0.9 Å away from the defect's site, and two N have formed a bond of 1.51 Å. At a charge of 0, with one unpaired electron and 69% of the atoms' spin on two N, it has 6 N at 2.26 to 2.72 Å, where Si had 4 N at 1.74 Å (of which 1 N is now 4.69 Å away), and lies 2.1 Å off the site, and one N atom has moved 0.9 Å away from the defect's site, and two N have formed a bond of 1.51 Å. At a charge of +3, it has 8 N at 2.33 to 2.71 Å, where Si had 4 N at 1.74 Å (of which 1 N is now 2.91 Å away), and lies 2.8 Å off the site, and one N atom has moved 1.8 Å towards the defect's site, and two N have formed a bond of 1.50 Å.", "At a charge of −2 the defect can capture a hole from the valence-band top, which frees 3.11 eV. The atoms then move, by 4.2 amu^½ Å in mass-weighted distance, and give 2.00 eV to phonons, so the emission peaks at 1.11 eV. Of that relaxation, 0.23 eV is the correction for the cell's size, mostly for the ions' polarisation beyond it. The motion and its forces are only those within the cell. By the forces that set off that motion, the phonons' mean energy is 25 meV, and so the Huang–Rhys factor is 80. That makes the band 0.53 eV wide at half its height in the cold, and 0.79 eV at 300 K. The two states' parabolas cross 0.15 eV up, which is the classical barrier to capture without light. Any error in HSE06's gap passes into these energies. Stiff modes rule the phonons' mean energy, so the Huang–Rhys factor is a lower bound. The hole is taken from its band's edge, though by this method it first traps itself in this crystal, by perhaps 0.29 eV, which would lower the zero-phonon line by as much. In our tests of an earlier version of this method in GaN, emission peaks were 0.15 to 0.9 eV too low, or 4 to 26% of its gap.", "The closed shell at a charge of +1 came out unstable beside a stable open one, from whose structure it may not have been started. So a lower form or spin of it may have been missed, and its energy and levels aren't settled.", "These numbers aren't settled, and are only for information. The charges that came out stable are +3, 0, −1, −2 and −3. With the Fermi level at the valence-band top, the formation energy came out at 7.29 eV at a charge of +1. Counted from the valence-band top, the runs put the level (+3/0) at 0.59 eV.", "N₂ is taken as no richer than at 1000 K and 1 bar, and all else is at 0 K. With the Fermi level less than 1.16 eV below the conduction-band bottom its energy is below zero, so it would form until it had pushed the Fermi level back.", "The supercell's shape and volume were held, and the strain around this Na reaches its images, so the formation energies may be too high or too low.", "The size correction reaches 2.7 eV in the first supercell, so the energy at a charge of +3 and −3 is less sure. Its structure at a charge of +1 isn't described here, and may differ by bonds that are broken or made. HSE06 often makes so wide a gap too narrow, by a few tenths of an eV or, in the widest, by over 2 eV, so levels may lie further from one edge or both than is given, and one just inside the true gap may be missed. The edges' error also passes into the formation energies of charged states, and of those with a shallow or localised carrier.", "The chemical potentials rest on energies at 0 K in r²SCAN, by our DFT code, of the elements, the host and any competing phases, each relaxed within its symmetry and searched for lower magnetic states in small cells. Those phases were picked from lists of known and predicted crystals by earlier calculations and learned potentials' estimates, so one may have been missed. Unmeasured cells that seem to be only the host with a little of the guest weren't counted.", "At a charge of −1, 0 and +3 it has moved so far that it is really an interstitial beside a vacancy."], "on HSE06": ["Our DFT code then relaxed the perfect cell and eight of the defect's structures in HSE06, on the same lattice. The perfect cell's atoms moved by up to 0.01 Å, which gained 0.01 eV, and the defect's structures were given the same moves beforehand. The valence-band top and the gap of 6.13 eV are HSE06's by our DFT code for the crystal's own cell, whose atoms were relaxed likewise, but on a k-mesh and with its symmetry kept. That hardly changed the gap.", "The study in r²SCAN has these doubts. The closed shell at a charge of +1 came out unstable beside a stable open one, from whose structure it may not have been started. So a lower form or spin of it may have been missed, and its energy and levels aren't settled. But for a further hole, the hybrid started only from its structures, so a level beside a charge of +1 isn't settled here either.", "At each structure's end our DFT code searched for a lower electronic state, with the net spin free. The atoms were held in that search, so it can miss a state that is lower only once they have moved. For the states that count it found none more than 0.03 eV lower.", "At a charge of +1 the defect was also relaxed from this hybrid's state at a charge of 0, with a further hole put on another N nearby, which gave the state that counts, whose gain on relaxing is from there. It takes the larger supercell's change at 0, whatever is said of its own charge.", "With r²SCAN, VASP also relaxed the states that are stable or nearly so in a larger supercell, of 168 atoms whose images lie 13.4 Å apart, and corrected them likewise. That changed their energies by +0.03 eV at +3, +0.03 eV at +2, +0.08 eV at +1, +0.01 eV at 0, +0.02 eV at −1, −0.04 eV at −2 and −0.12 eV at −3. HSE06 wasn't run in that cell, and its energies at those charges are given the same changes. Any other charge takes the change of the nearest one that was repeated.", "As the Fermi level rises through the gap, the defect's charge seems to go from +3 to +1, then 0, then −1, then −3. (+3/+1) isn't settled, and came out 0.55 eV above the valence-band top and 5.58 eV below the conduction-band bottom. It takes more than one electron at once (negative U), and there the charge +2 lies 0.76 eV higher. (+1/0) isn't settled, and came out 0.59 eV above the valence-band top and 5.54 eV below the conduction-band bottom. (0/−1) lies 1.16 eV above the valence-band top and 4.97 eV below the conduction-band bottom. (−1/−3) lies 3.24 eV above the valence-band top and 2.89 eV below the conduction-band bottom. It takes more than one electron at once (negative U), and there the charge −2 lies 0.11 eV higher.", "Counting from the valence-band top, the study from r²SCAN's energies, in the same gap, has (+3/0) at 0.59 eV; (0/−1) at 1.36 eV; (−1/−2) at 3.11 eV; (−2/−3) at 3.38 eV. Not all of that study's levels are settled.", "At a charge of −3, it has 4 N at 2.04 to 2.10 Å, where Si had 4 N at 1.74 Å. At a charge of −1, it has 5 N at 2.25 to 2.64 Å, where Si had 4 N at 1.74 Å (of which 1 N is now 4.56 Å away), and lies 2.0 Å off the site, and one N atom has moved 0.9 Å away from the defect's site, and two N have formed a bond of 1.50 Å. At a charge of 0, with one unpaired electron and 66% of the atoms' spin on one N, it has 6 N at 2.28 to 2.71 Å, where Si had 4 N at 1.74 Å (of which 1 N is now 4.75 Å away), and lies 2.1 Å off the site, and one N atom has moved 1.0 Å away from the defect's site, and two N have formed a bond of 1.49 Å. At a charge of +1, with two unpaired electrons and 70% of the atoms' spin on two N, it has 6 N at 2.30 to 2.67 Å, where Si had 4 N at 1.74 Å (of which 1 N is now 4.87 Å away), and lies 2.3 Å off the site, and one N atom has moved 1.0 Å away from the defect's site, and two N have formed a bond of 1.49 Å. At a charge of +3, it has 8 N at 2.33 to 2.71 Å, where Si had 4 N at 1.74 Å (of which 1 N is now 2.91 Å away), and lies 2.8 Å off the site, and one N atom has moved 1.8 Å towards the defect's site, and two N have formed a bond of 1.49 Å.", "The defect's own relaxation in HSE06 gained 0.02 eV at +3, 0.03 eV at +2, 0.33 eV at +1, 0.15 eV at 0, 0.01 eV at −1, 0.01 eV at −2 and 0.01 eV at −3.", "The following capture's numbers are only for information, and aren't settled, since one of its two states isn't counted as stable. At a charge of −3 the defect can capture a hole from the valence-band top, which frees 3.13 eV. The atoms then rearrange, by 9.7 amu^½ Å in mass-weighted distance, and give 1.54 eV to phonons, so the emission peaks at 1.59 eV. Of that relaxation, 0.24 eV is the correction for the cell's size, mostly for the ions' polarisation beyond it. The motion and its forces are only those within the cell. An atom moves by 1.5 Å or more, even to the nearest copy of the final structure. Any error in HSE06's gap passes into these energies. So this capture's relaxation probably includes a step from one well to another, which one pair of parabolas doesn't describe, and no phonon energy, Huang–Rhys factor, barrier or width is given. This capture is at the level (−2/−3), 3.13 eV above the valence-band top and 3.00 eV below the conduction-band bottom. That isn't among the levels above, since the state at a charge of −2 misses being stable by 0.11 eV where it comes nearest. In that state, with one unpaired electron and 68% of the atoms' spin on one N, it has 5 N at 2.24 to 2.66 Å, where Si had 4 N at 1.74 Å (of which 1 N is now 3.86 Å away), and lies 1.9 Å off the site.", "HSE06 often makes so wide a gap too narrow, by a few tenths of an eV or, in the widest, by over 2 eV, so levels may lie further from one edge or both than is given, and one just inside the true gap may be missed.", "The search can miss holes that are trapped on separate anions, and the hybrid was given a further start for them only where its notes say so, on one choice of atoms. So a state with several holes may lie lower than any here, by some tenths of an eV or more, which would move or add levels on the valence band's side.", "A further hole began with its spin parallel to the others. ", "At a charge of −1, 0, +1 and +3 it has moved so far that it is really an interstitial beside a vacancy."], "on DD-RSH-CAM": ["Our DFT code then relaxed the perfect cell and eight of the defect's structures in DD-RSH-CAM, on the same lattice. The perfect cell's atoms moved by up to 0.02 Å, which gained 0.04 eV, and the defect's structures were given the same moves beforehand. The valence-band top and the gap of 7.26 eV are DD-RSH-CAM's by our DFT code for the crystal's own cell, whose atoms were relaxed likewise, but on a k-mesh and with its symmetry kept. That widened the gap by 0.02 eV. DD-RSH-CAM's share of exact exchange falls from 100% at short range to 25% at long range, which is the inverse of the crystal's electronic permittivity, and is half way between at 0.3 Å.", "The study in r²SCAN has these doubts. The closed shell at a charge of +1 came out unstable beside a stable open one, from whose structure it may not have been started. So a lower form or spin of it may have been missed, and its energy and levels aren't settled. But for a further hole, the hybrid started only from its structures, so a level beside a charge of +1 isn't settled here either.", "At each structure's end our DFT code searched for a lower electronic state, with the net spin free. The atoms were held in that search, so it can miss a state that is lower only once they have moved. For the states that count it found none more than 0.03 eV lower.", "At a charge of +1 the defect was also relaxed from this hybrid's state at a charge of 0, with a further hole put on another N nearby, which gave the state that counts, whose gain on relaxing is from there. It takes the larger supercell's change at 0, whatever is said of its own charge.", "With r²SCAN, VASP also relaxed the states that are stable or nearly so in a larger supercell, of 168 atoms whose images lie 13.4 Å apart, and corrected them likewise. That changed their energies by +0.03 eV at +3, +0.03 eV at +2, +0.08 eV at +1, +0.01 eV at 0, +0.02 eV at −1, −0.04 eV at −2 and −0.12 eV at −3. DD-RSH-CAM wasn't run in that cell, and its energies at those charges are given the same changes. Any other charge takes the change of the nearest one that was repeated.", "As the Fermi level rises through the gap, the defect's charge seems to go from +3 to +1, then 0, then −1, then −3. (+3/+1) isn't settled, and came out 0.92 eV above the valence-band top and 6.34 eV below the conduction-band bottom. It takes more than one electron at once (negative U), and there the charge +2 lies 1.16 eV higher. (+1/0) isn't settled, and came out 1.38 eV above the valence-band top and 5.88 eV below the conduction-band bottom. (0/−1) lies 1.93 eV above the valence-band top and 5.33 eV below the conduction-band bottom. (−1/−3) lies 3.91 eV above the valence-band top and 3.35 eV below the conduction-band bottom. It takes more than one electron at once (negative U), and there the charge −2 lies 0.13 eV higher.", "Counting from the valence-band top, the study from r²SCAN's energies, in HSE06's gap of 6.1 eV, has (+3/0) at 0.59 eV; (0/−1) at 1.36 eV; (−1/−2) at 3.11 eV; (−2/−3) at 3.38 eV. That puts (+3/0) 5.54 eV, (0/−1) 4.77 eV, (−1/−2) 3.02 eV and (−2/−3) 2.75 eV below HSE06's conduction-band bottom. Not all of that study's levels are settled.", "At a charge of −3, it has 4 N at 2.04 to 2.10 Å, where Si had 4 N at 1.74 Å. At a charge of −1, it has 5 N at 2.23 to 2.64 Å, where Si had 4 N at 1.74 Å (of which 1 N is now 4.54 Å away), and lies 1.9 Å off the site, and one N atom has moved 1.0 Å away from the defect's site, and two N have formed a bond of 1.49 Å. At a charge of 0, with one unpaired electron and 71% of the atoms' spin on one N, it has 6 N at 2.27 to 2.75 Å, where Si had 4 N at 1.74 Å (of which 1 N is now 4.69 Å away), and lies 2.1 Å off the site, and one N atom has moved 1.0 Å away from the defect's site, and two N have formed a bond of 1.49 Å. At a charge of +1, with two unpaired electrons and 73% of the atoms' spin on two N, it has 6 N at 2.29 to 2.68 Å, where Si had 4 N at 1.74 Å (of which 1 N is now 4.81 Å away), and lies 2.2 Å off the site, and one N atom has moved 1.0 Å away from the defect's site, and two N have formed a bond of 1.49 Å. At a charge of +3, it has 8 N at 2.32 to 2.68 Å, where Si had 4 N at 1.74 Å (of which 1 N is now 2.89 Å away), and lies 2.8 Å off the site, and one N atom has moved 1.8 Å towards the defect's site, and two N have formed a bond of 1.48 Å.", "The defect's own relaxation in DD-RSH-CAM gained 0.04 eV at +3, 0.05 eV at +2, 0.33 eV at +1, 0.33 eV at 0, 0.03 eV at −1, 0.03 eV at −2 and 0.01 eV at −3.", "The following capture's numbers are only for information, and aren't settled, since one of its two states isn't counted as stable. At a charge of −3 the defect can capture a hole from the valence-band top, which frees 3.78 eV. The atoms then rearrange, by 9.4 amu^½ Å in mass-weighted distance, and give 1.51 eV to phonons, so the emission peaks at 2.26 eV. Of that relaxation, 0.25 eV is the correction for the cell's size, mostly for the ions' polarisation beyond it. The motion and its forces are only those within the cell. An atom moves by 1.5 Å or more, even to the nearest copy of the final structure. Any error in DD-RSH-CAM's gap passes into these energies. So this capture's relaxation probably includes a step from one well to another, which one pair of parabolas doesn't describe, and no phonon energy, Huang–Rhys factor, barrier or width is given. This capture is at the level (−2/−3), 3.78 eV above the valence-band top and 3.48 eV below the conduction-band bottom. That isn't among the levels above, since the state at a charge of −2 misses being stable by 0.13 eV where it comes nearest. In that state, with one unpaired electron and 71% of the atoms' spin on one N, it has 5 N at 2.23 to 2.67 Å, where Si had 4 N at 1.74 Å (of which 1 N is now 3.83 Å away), and lies 1.8 Å off the site.", "The search can miss holes that are trapped on separate anions, and the hybrid was given a further start for them only where its notes say so, on one choice of atoms. So a state with several holes may lie lower than any here, by some tenths of an eV or more, which would move or add levels on the valence band's side.", "A further hole began with its spin parallel to the others. ", "At a charge of 0, +1 and +3 it has moved so far that it is really an interstitial beside a vacancy."]}, "run_times": ["HSE06 single point, with a search for lower states, in our DFT code, 2 runs (84 atoms): 182 to 478 s each on 8 vCPUs (AMD EPYC, Intel Xeon).", "HSE06 relaxation, with a search for lower states, in our DFT code, 9 runs (84 atoms): 106 to 1,233 s each on 8 vCPUs (AMD EPYC, Intel Xeon).", "HSE06 band edges of the host in our DFT code (28 atoms): 16 s on 16 vCPUs (AMD EPYC).", "HSE06 relaxation of the host's own cell in our DFT code (28 atoms): 45 s on 8 vCPUs (AMD EPYC).", "HSE06 band edges of the host in our DFT code (28 atoms): 135 s on 8 vCPUs (Intel Xeon).", "DD-RSH-CAM single point, with a search for lower states, in our DFT code, 2 runs (84 atoms): 237 to 1,382 s each on 8 vCPUs (AMD EPYC, Intel Xeon).", "DD-RSH-CAM relaxation, with a search for lower states, in our DFT code, 9 runs (84 atoms): 117 to 2,194 s each on 8 vCPUs (AMD EPYC, Intel Xeon).", "DD-RSH-CAM band edges of the host in our DFT code (28 atoms): 34 s on 16 vCPUs (AMD EPYC).", "DD-RSH-CAM relaxation of the host's own cell in our DFT code (28 atoms): 90 s on 8 vCPUs (AMD EPYC).", "DD-RSH-CAM band edges of the host in our DFT code (28 atoms): 92 s on 8 vCPUs (AMD EPYC).", "HSE06 single point of a reference in our DFT code, 2 runs (1 to 2 atoms): 13 to 16 s each on 8 vCPUs (AMD EPYC).", "r²SCAN single point, with a search for lower states, in our DFT code, 6 runs (84 atoms): 33 to 309 s each on 8 vCPUs (AMD EPYC, Intel Xeon).", "r²SCAN single point of a reference in our DFT code, 2 runs (1 to 2 atoms): 2 to 3 s each on 8 vCPUs (AMD EPYC).", "G₀W₀ of the host in our DFT code (28 atoms): 11 s on 16 vCPUs (AMD EPYC).", "G₀W₀ of a doped supercell in our DFT code, 4 runs (84 atoms): 62 to 86 s each on 16 vCPUs (Intel Xeon)."]}